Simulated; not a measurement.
{"series": "Me-amd* + NH3* → HMe-amd* + NH2* (HMe-amd is N,N'-dimethylacetamidine, C4H10N2) (Me-amd is N,N'-dimethylacetamidinate, C4H9N2), on the clean faces of conductors", "what_changes": "the face", "about": "These values are gathered from the members' own records, and the series may have further members that aren't given here. A pair of members is compared in the methods that have both. The methods disagree on it if two put it in opposite orders, each by more than any stated margin, and it's otherwise too close to tell if one is within that margin. Signs are counted likewise. A percentage is null where the mean size is within the margin. Agreement between methods doesn't show that they're right.", "quantities": [{"quantity": "the reaction's energy, in eV", "methods_and_checks": ["Plane-wave PAW DFT. rev-vdW-DF2 made the structures and vibrations, from starts that learned potentials proposed, and r²SCAN+rVV10, optB88-vdW and RPBE are single points on those structures. optB88-vdW is close kin to rev-vdW-DF2, so their agreement shows little, and RPBE has no dispersion, so it binds large fragments too weakly. A star marks what is adsorbed. Each fragment is alone in its cell on a clean face, where a film that grows is crowded and rough. Energies are electronic, with no zero-point energy unless they say so. Against 9 binding energies of H, O and small molecules on Ru, Rh and Ir, derived from measurements, the mean absolute error was 0.33 eV (29% of the mean size) in rev-vdW-DF2, 0.49 (43%) in r²SCAN+rVV10, 0.33 (29%) in optB88-vdW and 0.29 (25%) in RPBE. In rev-vdW-DF2, all of them were too strong. RPBE's error is mostly that of NH₃ and two alkanes, which it binds too weakly or not at all. In rev-vdW-DF2, 7 differences between them of over 0.2 eV (0.61 on average) were 25% off, and 100% had the right sign. So rev-vdW-DF2 missed our pass mark (0.2 eV and 25%, with differences under 50% off and 85% right in sign). Trends between faces are barely tested. No measured case had a halogen, a precursor or a large ligand, or was on Mo or a compound."], "members": [{"member": "Co(0001)", "rev-vdW-DF2": 0.34, "r²SCAN+rVV10": 0.31, "optB88-vdW": 0.39, "RPBE": 0.67}, {"member": "Cu(111)", "rev-vdW-DF2": 0.52, "r²SCAN+rVV10": 0.55, "optB88-vdW": 0.52, "RPBE": 0.45}, {"member": "Ir(111)", "rev-vdW-DF2": 0.44, "r²SCAN+rVV10": 0.42, "optB88-vdW": 0.54, "RPBE": 0.88}, {"member": "Ni(111)", "rev-vdW-DF2": 0.3, "r²SCAN+rVV10": 0.4, "optB88-vdW": 0.36, "RPBE": 0.68}, {"member": "Rh(111)", "rev-vdW-DF2": 0.18, "r²SCAN+rVV10": 0.12, "optB88-vdW": 0.26, "RPBE": 0.65}, {"member": "Ru(0001)", "rev-vdW-DF2": 0.17, "r²SCAN+rVV10": 0.17, "optB88-vdW": 0.23, "RPBE": 0.41}, {"member": "Ru(10-11)", "rev-vdW-DF2": 0.02, "r²SCAN+rVV10": 0.0, "optB88-vdW": 0.02, "RPBE": 0.09}, {"member": "Ru(10-15)", "rev-vdW-DF2": -0.18, "r²SCAN+rVV10": -0.15, "optB88-vdW": -0.11, "RPBE": 0.11}], "agreement": {"margin": 0.05, "all methods but RPBE": {"on_each_member's_sign": {"agree": 7, "disagree": 0, "too_close_to_tell": 1}, "on_each_pair's_order": {"agree": 24, "disagree": 0, "too_close_to_tell": 4}}, "all methods": {"on_each_member's_sign": {"agree": 6, "disagree": 1, "too_close_to_tell": 1}, "on_each_pair's_order": {"agree": 17, "disagree": 4, "too_close_to_tell": 7}}, "r²SCAN+rVV10 against rev-vdW-DF2": {"on_each_member's_sign": {"agree": 7, "disagree": 0, "too_close_to_tell": 1}, "on_each_pair's_order": {"agree": 25, "disagree": 0, "too_close_to_tell": 3}, "mean_difference": 0.00375, "mean_absolute_difference_as_percent_of_the_mean_size": 13.5, "mean_absolute_difference_in_changes_between_members_as_percent_of_their_mean_size": 20.8}, "optB88-vdW against rev-vdW-DF2": {"on_each_member's_sign": {"agree": 7, "disagree": 0, "too_close_to_tell": 1}, "on_each_pair's_order": {"agree": 25, "disagree": 0, "too_close_to_tell": 3}, "mean_difference": 0.0525, "mean_absolute_difference_as_percent_of_the_mean_size": 19.5, "mean_absolute_difference_in_changes_between_members_as_percent_of_their_mean_size": 15.2}, "RPBE against rev-vdW-DF2": {"on_each_member's_sign": {"agree": 6, "disagree": 1, "too_close_to_tell": 1}, "on_each_pair's_order": {"agree": 18, "disagree": 4, "too_close_to_tell": 6}, "mean_difference": 0.269, "mean_absolute_difference_as_percent_of_the_mean_size": 106.5, "mean_absolute_difference_in_changes_between_members_as_percent_of_their_mean_size": 79.8}}}, {"quantity": "the barrier, as the rise from the reactants to the highest of them, the top and the products, in eV", "methods_and_checks": ["Plane-wave PAW DFT. rev-vdW-DF2 made the structures and vibrations, from starts that learned potentials proposed, and r²SCAN+rVV10, optB88-vdW and RPBE are single points on those structures. optB88-vdW is close kin to rev-vdW-DF2, so their agreement shows little, and RPBE has no dispersion, so it binds large fragments too weakly. A star marks what is adsorbed. Each fragment is alone in its cell on a clean face, where a film that grows is crowded and rough. Energies are electronic, with no zero-point energy unless they say so. Against 15 barriers of small molecules on Ru, Rh, Ir and NiAl, derived from measurements (three are those of functionals that match molecular beams, one of them RPBE), the mean absolute error was 0.41 eV (46% of the mean size) in rev-vdW-DF2, 0.50 (55%) in r²SCAN+rVV10, 0.35 (39%) in optB88-vdW and 0.16 (18%) in RPBE. On average rev-vdW-DF2 put the 7 from the gas 0.56 eV (77%) too low, the 5 splittings on the surface 0.29 eV (31%) too low and the 3 recombinations 0.28 eV (22%) too high. In rev-vdW-DF2, 29 differences between them of over 0.2 eV (0.87 on average) were 58% off, and 86% had the right sign. So rev-vdW-DF2 missed our pass mark (0.2 eV and 25%, with differences under 50% off and 85% right in sign). RPBE met it. Trends between faces are barely tested. No measured case had a halogen, a precursor or a large ligand, or was on Mo or a silicide."], "members": [{"member": "Co(0001)", "rev-vdW-DF2": 0.87, "r²SCAN+rVV10": 1.04, "optB88-vdW": 0.91, "RPBE": 1.21}, {"member": "Cu(111)", "rev-vdW-DF2": 0.74, "r²SCAN+rVV10": 0.76, "optB88-vdW": 0.73, "RPBE": 0.93}, {"member": "Ir(111)", "rev-vdW-DF2": 0.85, "r²SCAN+rVV10": 0.9, "optB88-vdW": 0.93, "RPBE": 1.29}, {"member": "Ni(111)", "rev-vdW-DF2": 0.81, "r²SCAN+rVV10": 0.98, "optB88-vdW": 0.85, "RPBE": 1.19}, {"member": "Rh(111)", "rev-vdW-DF2": 0.68, "r²SCAN+rVV10": 0.7, "optB88-vdW": 0.74, "RPBE": 1.14}, {"member": "Ru(0001)", "rev-vdW-DF2": 0.74, "r²SCAN+rVV10": 0.78, "optB88-vdW": 0.78, "RPBE": 1.0}, {"member": "Ru(10-11)", "rev-vdW-DF2": 0.94, "r²SCAN+rVV10": 1.0, "optB88-vdW": 0.92, "RPBE": 1.09}, {"member": "Ru(10-15)", "rev-vdW-DF2": 0.85, "r²SCAN+rVV10": 0.93, "optB88-vdW": 0.88, "RPBE": 1.01}], "agreement": {"margin": 0.05, "all methods but RPBE": {"on_each_member's_sign": {"agree": 8, "disagree": 0}, "on_each_pair's_order": {"agree": 16, "disagree": 1, "too_close_to_tell": 11}}, "all methods": {"on_each_member's_sign": {"agree": 8, "disagree": 0}, "on_each_pair's_order": {"agree": 11, "disagree": 8, "too_close_to_tell": 9}}, "r²SCAN+rVV10 against rev-vdW-DF2": {"on_each_member's_sign": {"agree": 8, "disagree": 0}, "on_each_pair's_order": {"agree": 20, "disagree": 0, "too_close_to_tell": 8}, "mean_difference": 0.0763, "mean_absolute_difference_as_percent_of_the_mean_size": 9.4, "mean_absolute_difference_in_changes_between_members_as_percent_of_their_mean_size": 68.0}, "optB88-vdW against rev-vdW-DF2": {"on_each_member's_sign": {"agree": 8, "disagree": 0}, "on_each_pair's_order": {"agree": 17, "disagree": 0, "too_close_to_tell": 11}, "mean_difference": 0.0325, "mean_absolute_difference_as_percent_of_the_mean_size": 4.9, "mean_absolute_difference_in_changes_between_members_as_percent_of_their_mean_size": 38.0}, "RPBE against rev-vdW-DF2": {"on_each_member's_sign": {"agree": 8, "disagree": 0}, "on_each_pair's_order": {"agree": 12, "disagree": 6, "too_close_to_tell": 10}, "mean_difference": 0.297, "mean_absolute_difference_as_percent_of_the_mean_size": 36.7, "mean_absolute_difference_in_changes_between_members_as_percent_of_their_mean_size": 148.6}}}]}